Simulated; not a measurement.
{"formula": "C12H9NO3S2", "space_group": "P-1", "property": "refractive index and optical absorption", "method": {"name": "r²SCAN+rVV10 by independent particles, moved to HSE06's gap, without excitons, local fields, phonons or spin–orbit coupling", "program": "dft", "known_error": "In our tests on three crystals of molecules or rare-gas atoms the refractive index was 6 to 9% too high, partly because their relaxed cells are denser than the measured ones."}, "notes": ["Local fields, which are strong in a molecule or a molecular ion, would lower the index most along its bonds, and can halve the birefringence, though they hardly changed a carbonate's.", "The onsets rest on HSE06's gap, which is too narrow in such crystals, and leave out excitons, which lower a real edge and so take back much of that error, or reverse it. In our two tests, that gap lay 0.3 and 0.4 eV above the measured edge of absorption.", "Coordinates of k are in the reciprocal axes of the conventional cell.", "The remaining notes are on the crystal's structure and ground state.", "In a crystal of molecules, the gap in r²SCAN+rVV10 was typically 35 to 45% narrower than by G₀W₀ in our tests."], "structure": {"cell": {"a": 7.349, "b": 7.839, "c": 10.159, "alpha": 81.2, "beta": 72.7, "gamma": 87.57}, "sites": [["C", "2i", -0.0065, 0.3263, 0.2743], ["C", "2i", 0.0323, 0.9624, 0.745], ["C", "2i", 0.0854, 0.8383, 0.66], ["C", "2i", 0.1113, 0.326, 0.1393], ["C", "2i", 0.188, 0.7287, 0.4524], ["C", "2i", 0.2034, 0.556, 0.5362], ["C", "2i", 0.2112, 0.4682, 0.0441], ["C", "2i", 0.3164, 0.4733, 0.9042], ["C", "2i", 0.3417, 0.3357, 0.8271], ["C", "2i", 0.3549, 0.759, 0.9303], ["C", "2i", 0.3976, 0.6397, 0.8407], ["C", "2i", 0.4279, 0.1693, 0.3543], ["H", "2i", 0.0519, 0.7401, 0.4285], ["H", "2i", 0.0797, 0.0947, 0.7249], ["H", "2i", 0.1947, 0.4521, 0.4786], ["H", "2i", 0.3047, 0.7474, 0.3561], ["H", "2i", 0.336, 0.5464, 0.5645], ["H", "2i", 0.3203, 0.1352, 0.3082], ["H", "2i", 0.365, 0.1732, 0.465], ["H", "2i", 0.3926, 0.894, 0.9095], ["H", "2i", 0.457, 0.925, 0.6611], ["O", "2i", 0.0452, 0.5305, 0.6634], ["O", "2i", 0.2029, 0.8658, 0.5278], ["O", "2i", 0.5002, 0.6601, 0.7058], ["N", "2i", 0.3669, 0.2264, 0.7583], ["S", "2i", 0.1174, 0.1191, 0.096], ["S", "2i", 0.2155, 0.6694, 0.0924]], "relaxed_in": "r²SCAN+rVV10", "starting_structure": "a measured one from the Crystallography Open Database"}, "values": {"refractive_index_at_long_wavelengths": 1.94, "electronic_permittivity": 3.77, "refractive_index_at_589_nm": 2.08, "refractive_index_at_589_nm_by_polarisation": {"at 22° from a": 1.6, "at 32° from b": 2.2, "at 55° from c": 2.37}, "birefringence_at_long_wavelengths": 0.549, "birefringence_at_589_nm": 0.77, "abbe_number": 6.1, "onset_of_direct_absorption_at_1_per_μm_eV": 2.83, "onset_above_band_gap_eV": 0.07, "onset_of_direct_absorption_at_10_per_μm_eV": 3.06, "direct_absorption_at_589_nm_per_μm": 0, "efficiency_of_an_ideal_solar_cell_0.5_μm_thick_by_direct_absorption_percent": 6.4}, "ground_state": {"method": "r²SCAN+rVV10", "program": "dft", "energy_above_hull_meV_per_atom": 326, "magnetic_order": "none"}, "notes_on_the_results": {"notes": ["Every transition is moved up by 0.62 eV, which makes the least direct gap 2.80 eV, as in HSE06. The band gap in HSE06 is 2.77 eV, and without phonons nothing is absorbed between the two.", "The transition across r²SCAN+rVV10's least direct gap, at the zone-boundary point k = (0, 0, 0.5), is forbidden or nearly so: its Kane energy 2|p|²/m is under 0.01 eV. The first transition at that point whose mean Kane energy is 1 eV or more lies 0.49 eV higher.", "Some polarisation reaches 1 per μm at 2.81 eV, and each has done so by 3.86 eV. But they don't all reach it at once until 4.29 eV.", "Up to 10 eV, the mean ε₂, smoothed by 0.1 eV, has 6 peaks, of which the lowest in energy and the most prominent are 6.3 at 3.2 eV, 2.9 at 4.0 eV, 2.3 at 5.5 eV and 2.6 at 8.7 eV.", "Sunlight (AM1.5G) offers 3.4 mA/cm² above the band gap of 2.77 eV, of which a film 500 nm thick on a mirror, with no reflection at its front, absorbs 2.8. With only the radiative loss of a perfect absorber with that gap, a film's efficiency would be 6.4%.", "The remaining notes are on the crystal's structure and ground state.", "Its volume ends 7% smaller than in the measured structure from which it began. The calculation leaves out thermal and zero-point expansion."]}, "run_times": {"this_property": ["HSE06 single point with band energies (54 atoms, 18 k-points, bands at 7 k-points): 68 s on 32 vCPUs (Intel Xeon).", "r²SCAN+rVV10 single point with independent-particle optics (54 atoms, 32 k-points, 8-point k-mesh for the optics, 225 bands, k·p interpolation between the k-points): 22 s on 16 vCPUs (AMD EPYC).", "r²SCAN+rVV10 single point with independent-particle optics (54 atoms, 32 k-points, 1 k-point for the optics, 71 empty bands): 18 s on 16 vCPUs (AMD EPYC).", "Together these used 47 vCPU-minutes."]}}